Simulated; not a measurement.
{"formula": "Cs3TlCa2Br9", "space_group": "P-3m1", "property": "effective masses", "method": {"name": "r²SCAN+rVV10 without spin–orbit coupling or phonons, as the bare bands' conductivity masses, averaged over each edge's carriers at 300 K", "program": "The DFT code and BoltzTraP2 26.3.1"}, "notes": ["A carrier's mass is the harmonic mean over directions.", "The distance to the next band is the least at one k-point, among the states within 0.1 eV of the edge.", "The masses are averaged over magnetic domains.", "The moments are held in their order, which a real crystal may have lost at 300 K. Another order, even of nearly the same energy, can halve or double a heavy mass.", "The remaining notes are on the crystal's structure and ground state.", "r²SCAN+rVV10 can choose the wrong magnetic order, or give one to a crystal that really has none."], "caution": "Some of these results are doubtful; see the notes after them.", "structure": {"cell": {"a": 8.063, "c": 9.884}, "sites": [["Cs", "1a", 0, 0, 0], ["Cs", "2d", "1/3", "2/3", 0.3377], ["Tl", "1b", 0, 0, 0.5], ["Ca", "2d", "1/3", "2/3", 0.8387], ["Br", "3e", 0.5, 0, 0], ["Br", "6i", 0.1697, 0.8303, 0.6689]], "relaxed_in": "r²SCAN+rVV10", "starting_structure": "a calculated one from the Alexandria database"}, "values": {"electron_mass_mₑ": 3.7, "electron_masses_by_direction_mₑ": {"in the ab plane": 2.9, "along c": 7.8}, "electron_density_of_states_mass_mₑ": 3.3, "effective_density_of_conduction_states_at_300_K_per_cm3": 1.5e+20, "distance_to_the_next_conduction_band_of_its_spin_eV": 3.8, "hole_mass_mₑ": 5.4, "hole_masses_by_direction_mₑ": {"in the ab plane": 3.7, "along c": 46}, "hole_density_of_states_mass_mₑ": 6.3, "effective_density_of_valence_states_at_300_K_per_cm3": 4e+20, "distance_to_the_next_valence_band_of_its_spin_eV": 1.16}, "ground_state": {"method": "r²SCAN+rVV10", "program": "dft", "energy_above_hull_meV_per_atom": 51, "magnetic_order": "antiferromagnetic"}, "notes_on_the_results": {"notes": ["The gap of these bands, 0.24 eV, is well under HSE06's, 0.67, so their edges may be other states than the real ones, or have other shapes.", "The magnetic cell is twice as large as the crystal's primitive cell. That folds the bands, so the next band can be the same one, brought from another wavevector.", "The remaining notes are on the crystal's structure and ground state.", "A non-collinear magnetic order, of which none was calculated, is likely to be lower.", "In its magnetic order, a distortion shifts atoms by up to 0.01 Å, which is averaged out in the structure that is given.", "In r²SCAN+rVV10, a gap as narrow as this crystal's is often half the real one, or less.", "By the formula's charges, its Tl has a partly filled s shell, so in the real crystal those ions may split into two valences, and have no moments. In our tests the lowest forms of BaBiO₃, SrBiO₃ and BiO₂ had two Bi sites and no moments."], "on_the_method": {"known_error": "We have no test on magnets or on bands as narrow as its electrons' and holes', whose masses depend strongly on the functional, and whose real carriers often hop as small polarons."}}, "run_times": {"this_property": ["r²SCAN+rVV10 single point with band energies, 6 runs (30 atoms, 72 k-points, spin-polarised): from 41 s (bands at 15 k-points) to 8.6 min (bands at 320 k-points) on 16 vCPUs, summing to 31 min.", "BoltzTraP2, band interpolation and Boltzmann transport (30 atoms, 4 bands, 307 irreducible k-points): 3 s on 4 vCPUs (AMD EPYC).", "Together these used 8.2 vCPU-hours."]}}